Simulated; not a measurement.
{"formula": "SrCa3Pd2", "space_group": "C2/m", "property": "one free layer's structure and bands, and the energy to peel it off the crystal", "method": {"name": "r²SCAN+rVV10", "program": "dft", "known_error": "In our tests its exfoliation energies lay within the wide scatter of measurements for three crystals and 35% under the one measurement for a fourth, and of gapless layers only graphene has been compared, whose work function it put 0.3 eV too low."}, "notes": ["The layer's values leave out spin–orbit coupling.", "The layer was relaxed with about 14 Å of vacuum between its images, keeping its symmetry, and wasn't tested for distortions or unstable vibrations. Its cell is converged to about 0.3% by its stress, with any steps made between relaxations in fixed cells.", "The space group and the ground state are the bulk crystal's, as are the sizes of the errors in the later notes, though their warnings about the method hold for the layer too."], "caution": "Some of these results are doubtful; see the notes after them.", "values": {"exfoliation_energy_meV_per_Å2": 54.7, "exfoliation_energy_meV_per_atom": 241, "layer_band_gap_eV": 0.0, "layer_states_at_fermi_level_per_eV_per_atom": 0.61, "layer_work_function_eV": 2.91, "layer_magnetic_order": "none", "layer_thickness_between_outermost_nuclei_Å": 4.65, "layer_strain_when_freed_percent": {"least": -2.1, "greatest": 2.1}, "layer_spacing_in_the_crystal_Å": 7.18, "shortest_contact_between_layers_Å": 4.0}, "structure": {"free_layer": {"layer_group_in_its_standard_setting": "p2_1/m11", "cell": {"a": 4.437, "b": 11.918, "gamma": 90.0}, "columns": ["element", "x", "y", "height_Å"], "atoms": [["Sr", 0.75, 0.3213, -1.597], ["Sr", 0.25, 0.6787, 1.597], ["Ca", 0.25, 0.0356, -2.325], ["Ca", 0.25, 0.5912, -2.096], ["Ca", 0.75, 0.8194, -0.85], ["Ca", 0.25, 0.1806, 0.85], ["Ca", 0.75, 0.4088, 2.096], ["Ca", 0.75, 0.9644, 2.325], ["Pd", 0.75, 0.0667, -0.506], ["Pd", 0.75, 0.5705, -0.244], ["Pd", 0.25, 0.4295, 0.244], ["Pd", 0.25, 0.9333, 0.506]], "relaxed_in": "r²SCAN+rVV10"}, "bulk_crystal": {"cell": {"a": 17.139, "b": 4.345, "c": 12.169, "beta": 123.11}, "sites": [["Sr", "4i", 0.1519, 0, 0.2418], ["Ca", "4i", 0.1628, 0, 0.7523], ["Ca", "4i", 0.4046, 0, 0.0609], ["Ca", "4i", 0.4052, 0, 0.5474], ["Pd", "4i", 0.2298, 0, 0.0544], ["Pd", "4i", 0.2295, 0, 0.5554]], "relaxed_in": "r²SCAN+rVV10", "starting_structure": "a calculated one from the Alexandria database"}}, "ground_state": {"method": "r²SCAN+rVV10", "program": "dft", "energy_above_hull_meV_per_atom": 41, "magnetic_order": "none"}, "notes_on_the_results": {"notes": ["Those differ slightly, which adds to the error of any difference between the runs, and can by itself fail a check.", "The shortest contact between the crystal's layers is Ca–Ca, which may be partly a chemical bond, unlike those in the van der Waals crystals of our tests."]}, "run_times": {"this_property": ["r²SCAN+rVV10 single point, 9 runs (12 atoms, 650 k-points): 31 to 82 s each on 16 vCPUs, summing to 6.4 min.", "r²SCAN+rVV10 single point, 4 runs (12 atoms, 65 k-points, cell with vacuum): from 26 s to 11 min (spin-polarised) on 16 vCPUs, summing to 21 min.", "r²SCAN+rVV10 relaxation in a fixed cell, 5 runs (12 atoms, 65 k-points, cell with vacuum): from 69 s (3 steps) to 36 min (spin-polarised, 6 steps) on 16 vCPUs, summing to 41 min.", "r²SCAN+rVV10 single point with band energies (12 atoms, 65 k-points, bands at 101 k-points, cell with vacuum): 1.8 min on 16 vCPUs (Intel Xeon).", "Together these used 19 vCPU-hours."]}}